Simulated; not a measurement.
{"formula": "EuScGe2O7", "space_group": "C2", "property": "relaxed structure and formation energy", "method": {"name": "r²SCAN", "program": "dft", "known_error": "On oxides and halides in our tests, it missed measured formation enthalpies by 0.07 eV per atom and volumes by 1% on average. Its competing phases and elements may have used any of our builds. Put on one zero, their energies agreed within 0.13 meV per atom in nine of ten, but about one magnetic run in fifty ended in another state."}, "notes": ["A learned potential took the relaxation's first steps, and DFT finished it. No distortion of lower symmetry was looked for, except any that an order of spins or orbitals brings, so the crystal may be unstable against one.", "The hull is built from a list of measured and predicted phases of these elements, in the same method. Most of those were relaxed by a learned potential and then loosely by DFT, which in a few left the potential's cell as it was.", "In our tests the cohesive energies of 22 transition metals missed by 0.4 eV per atom on average, and a compound carries its elements' errors in proportion.", "A label such as O1 counts that element's sites, in the structure's order.", "Our list of phases has no other structure of this formula, so none was compared.", "r²SCAN puts Eu's filled 4f levels too high, which narrows the gap of a compound of divalent Eu or closes it, and its volume can be 5% too small. It also binds trivalent Eu too weakly, by about 0.6 eV for each Eu atom beyond its usual error, in our test against measurement.", "Beside the open 4f shell of trivalent Ce, Eu or Yb, the gap in r²SCAN usually opens at the 4f levels, and was 4 to 8 times too narrow in our tests on five oxides.", "r²SCAN can choose the wrong magnetic order, or give one to a crystal that really has none."], "caution": "Some of these results are doubtful; see the notes after them.", "structure": {"cell": {"a": 6.917, "b": 8.91, "c": 4.858, "beta": 101.21}, "sites": [["Eu", "2a", 0, 0, 0], ["Sc", "2a", 0, 0.6069, 0], ["Ge", "4c", 0.2245, 0.2898, 0.4151], ["O", "2b", 0, 0.2263, 0.5], ["O", "4c", 0.1066, 0.7961, 0.2686], ["O", "4c", 0.2069, 0.456, 0.2216], ["O", "4c", 0.2342, 0.6377, 0.7939]], "relaxed_in": "r²SCAN", "before_relaxation": {"source": "a calculated one from the Alexandria database", "space_group": "C2", "cell": {"a": 6.985, "b": 9.017, "c": 4.93, "beta": 101.26}, "sites": [["Eu", "2a", 0, 0, 0], ["Sc", "2a", 0, 0.6061, 0], ["Ge", "4c", 0.2231, 0.2902, 0.4133], ["O", "2b", 0, 0.2235, 0.5], ["O", "4c", 0.107, 0.7964, 0.2709], ["O", "4c", 0.2023, 0.4562, 0.2215], ["O", "4c", 0.2328, 0.6388, 0.7953]]}}, "values": {"formation_energy_eV_per_atom": -2.63, "energy_above_hull_meV_per_atom": 13, "cohesive_energy_eV_per_atom": 5.71, "band_gap_eV": 0.6, "gap_is_direct": false, "least_direct_gap_eV": 0.65, "density_g_per_cm3": 5.14, "volume_Å3_per_atom": 13.35, "magnetic_order": "ferromagnetic", "kind_of_order_is_decided_in_this_method": false, "net_moment_μB_per_formula_unit": 6.0, "dimensions_of_bonding": 3, "is_polar": true, "nearest_neighbours_Å": {"Ge–O": 1.74, "Sc–O": 2.08, "Eu–O": 2.27}, "neighbours": {"Eu": "8 O (4 at 2.27, 2 at 2.50 and 2 at 3.16 Å)", "Sc": "6 O (2 at 2.08, 2 at 2.10 and 2 at 2.17 Å) [ScO₆ octahedron, angles 78 to 111°]", "Ge": "4 O (1 at 1.74, 2 at 1.75 and 1 at 1.78 Å) [GeO₄ tetrahedron, angles 98 to 115°]", "O1": "2 Ge at 1.78 Å (143° apart) and 2 Eu at 3.16 Å", "O2, O3 and O4": "1 Ge at 1.74 to 1.75 Å, 1 Sc at 2.08 to 2.17 Å and 1 Eu at 2.27 to 2.50 Å"}, "shortest_distances_of_other_pairs_Å": {"Ge–Ge": 3.37, "Sc–Ge": 3.44, "Eu–Ge": 3.45, "Eu–Sc": 3.5}, "lowest_mixture_of_other_formulas": [{"formula": "Eu2Ge2O7", "space_group": "Fd-3m", "share_of_atoms": 0.5, "formation_energy_eV_per_atom": -2.515, "structure_is_by_analogy": true}, {"formula": "Sc2Ge2O7", "space_group": "Fd-3m", "share_of_atoms": 0.5, "formation_energy_eV_per_atom": -2.771, "structure_is_from": "the Materials Project"}], "energy_above_that_mixture_meV_per_atom": 13}, "notes_on_the_results": {"notes": ["The lowest orders that were compared lie within 1 meV per magnetic atom of each other, so in this method the crystal would order only below about 10 K, if at all, unless other pairs of spins couple more strongly.", "Through its 8 O, Eu shares edges with 3 Sc and 2 Ge, and corners with 2 Eu and 6 Ge. Through its 6 O, Sc shares edges with 3 Eu, and corners with 6 Ge. Through its 4 O, Ge shares an edge with 1 Eu, and corners with 3 Eu, 3 Sc and 1 Ge (Ge–O–Ge 143°).", "The formation energy is relative to distorted bcc Eu (antiferromagnetic in r²SCAN), hcp Sc (ferromagnetic in r²SCAN, unlike the real metal; the moments lower that metal by about 40 meV per Sc atom), diamond Ge and O₂ molecules.", "Its Eu has a moment of about 6 μB, which marks it as trivalent, or nearly so. The real trivalent ion has no moment in its ground state, since its orbital moment, which is left out here, cancels its spin. r²SCAN also puts its one empty majority-spin 4f level at or just above the Fermi level, which closes any real gap or makes it far too narrow.", "The magnetic order is undecided, since the lowest states are too close to rank with confidence.", "The gap depends on the order: in r²SCAN and on the same k-points, another state, with opposed spins and no net moment, has a gap that is 0.07 eV wider.", "The band gap is indirect, from a point near k = (0.28, 0, −0.22) to the zone-boundary point k = (0, 0, 0.5). Both edges of the gap belong to the majority spin. The least direct gap within one spin lies at the zone-boundary point k = (0, 0, 0.5). Here k is in the reciprocal axes of the conventional cell."]}, "run_times": {"relaxation_and_ground_state": ["The learned potential PET-OMat, first guess at the structure, which DFT may not use (11 atoms): 10 s on 4 vCPUs (AMD EPYC).", "r²SCAN single point, 6 runs (11 atoms, spin-polarised): from 28 s (75 k-points) to 34 s (150 k-points, light settings) on 4 vCPUs (Intel Xeon), summing to 3.1 min.", "r²SCAN single point, 7 runs (spin-polarised): from 14 s (22 atoms, 72 k-points, light settings) to 63 s (22 atoms, 144 k-points) on 16 vCPUs, summing to 3.0 min.", "r²SCAN relaxation (11 atoms, 144 k-points, spin-polarised, 6 steps): 25 s on 16 vCPUs (Intel Xeon).", "r²SCAN single point with band energies, 2 runs (11 atoms, 288 k-points, spin-polarised): 35 s (bands at 267 k-points) and 37 s (bands at 51 k-points) on 16 vCPUs (Intel Xeon).", "Together these used 88 vCPU-minutes."]}}